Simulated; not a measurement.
{"formula": "Mg2Ni6C", "space_group": "Fm-3m", "property": "relaxed structure and formation energy", "method": {"name": "r²SCAN", "program": "dft", "known_error": "On alloys and other crystals with few anions or none in our tests, it missed measured formation enthalpies by 0.05 eV per atom and volumes by 1.5% on average. Its competing phases and elements may have used any of our builds. Put on one zero, their energies agreed within 0.13 meV per atom in nine of ten, but about one magnetic run in fifty ended in another state."}, "notes": ["A learned potential took the relaxation's first steps, and DFT finished it. No distortion of lower symmetry was looked for, except any that an order of spins or orbitals brings, so the crystal may be unstable against one.", "The hull is built from a list of measured and predicted phases of these elements, in the same method. Most of those were relaxed by a learned potential and then loosely by DFT, which in a few left the potential's cell as it was.", "In our tests the cohesive energies of 22 transition metals missed by 0.4 eV per atom on average, and a compound carries its elements' errors in proportion.", "The states at the Fermi level are averaged over about 0.1 eV.", "Our list of phases has no other structure of this formula, so none was compared."], "structure": {"cell": {"a": 7.336}, "sites": [["Mg", "8c", 0.25, 0.25, 0.25], ["Ni", "24e", 0.2564, 0, 0], ["C", "4a", 0, 0, 0]], "relaxed_in": "r²SCAN", "before_relaxation": {"source": "a calculated one from the Alexandria database", "space_group": "Fm-3m", "cell": {"a": 7.404}, "sites": [["Mg", "8c", 0.25, 0.25, 0.25], ["Ni", "24e", 0.2562, 0, 0], ["C", "4a", 0, 0, 0]]}}, "values": {"formation_energy_eV_per_atom": -0.18, "energy_above_hull_meV_per_atom": 0, "cohesive_energy_eV_per_atom": 4.51, "band_gap_eV": 0.0, "states_at_fermi_level_per_eV_per_atom": 0.09, "unenhanced_sommerfeld_coefficient_mJ_per_K2_per_mol_of_atoms": 0.22, "density_g_per_cm3": 6.94, "volume_Å3_per_atom": 10.97, "magnetic_order": "none", "dimensions_of_bonding": 3, "is_polar": false, "nearest_neighbours_Å": {"Ni–C": 1.88, "Mg–Ni": 2.59}, "neighbours": {"Mg": "12 Ni at 2.59 Å [cuboctahedron]", "Ni": "1 C at 1.88 Å, 8 Ni (4 at 2.53 and 4 at 2.66 Å) and 4 Mg at 2.59 Å", "C": "6 Ni at 1.88 Å [CNi₆ octahedron]"}, "shortest_distances_of_other_pairs_Å": {"Mg–Mg": 3.67}, "lowest_mixture_of_other_formulas": [{"formula": "MgNi3C", "space_group": "Pm-3m", "share_of_atoms": 0.556, "formation_energy_eV_per_atom": -0.109, "structure_is_from": "the Materials Project"}, {"formula": "MgNi2", "space_group": "P6_3/mmc", "share_of_atoms": 0.333, "formation_energy_eV_per_atom": -0.167, "structure_is_from": "the Materials Project"}, {"formula": "Ni", "share_of_atoms": 0.111}], "energy_above_that_mixture_meV_per_atom": -64}, "notes_on_the_results": {"notes": ["The formation energy is relative to hcp Mg, ferromagnetic fcc Ni and graphite.", "The relaxed crystal is itself among the listed phases, one from Alexandria.", "No lower state came from starting with parallel spins.", "It has no gap, as the valence and conduction bands overlap, by at least 0.44 eV."]}, "run_times": {"relaxation_and_ground_state": ["The learned potential PET-OMat, first guess at the structure, which DFT may not use (9 atoms): 11 s on 4 vCPUs (AMD EPYC).", "r²SCAN single point, 5 runs (9 atoms): from 5 s (7×7×7 k-mesh, light settings) to 8 s (1,024 k-points) on 4 vCPUs (AMD EPYC), summing to 33 s.", "r²SCAN relaxation (9 atoms, 7×7×7 k-mesh, 6 steps): 11 s on 4 vCPUs (AMD EPYC).", "r²SCAN single point with band energies, 2 runs (9 atoms, 432 k-points): 7 s (bands at 13 k-points) and 12 s (bands at 96 k-points) on 4 vCPUs (AMD EPYC).", "r²SCAN single point with band energies (9 atoms, 432 k-points, bands at 258 k-points): 10 s on 16 vCPUs (AMD EPYC).", "Together these used 7.6 vCPU-minutes."]}}